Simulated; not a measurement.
{"formula": "ZrAu4", "space_group": "I4/m", "property": "relaxed structure and formation energy", "method": {"name": "r²SCAN", "program": "our DFT code", "known_error": "On alloys and other crystals with few anions or none in our tests, it missed measured formation enthalpies by 0.05 eV per atom and volumes by 1.5% on average. Its competing phases and elements may have used any of our builds. Put on one zero, their energies agreed within 0.13 meV per atom in nine of ten, but about one magnetic run in fifty ended in another state."}, "notes": ["A learned potential took the relaxation's first steps, and DFT finished it. No distortion of lower symmetry was looked for, except any that an order of spins or orbitals brings, so the crystal may be unstable against one.", "The values with spin–orbit coupling rest on a further run, with no atom moved. All the others leave it out. In our tests on six compounds, our DFT code and VASP differed by 0.01 eV per atom on average in the coupling's effect on the formation energy.", "The hull is built from a list of measured and predicted phases of these elements, in the same method. Most of those were relaxed by a learned potential and then loosely by DFT, which in a few left the potential's cell as it was.", "In our tests the cohesive energies of 22 transition metals missed by 0.4 eV per atom on average, and a compound carries its elements' errors in proportion.", "The states at the Fermi level are averaged over about 0.1 eV.", "The formation energy is relative to ω-Zr (lower in r²SCAN than its usual form) and fcc Au."], "values": {"formation_energy_eV_per_atom": -0.45, "energy_above_hull_meV_per_atom": 14, "cohesive_energy_eV_per_atom": 4.33, "band_gap_eV": 0.0, "states_at_fermi_level_per_eV_per_atom": 0.3, "unenhanced_sommerfeld_coefficient_mJ_per_K2_per_mol_of_atoms": 0.7, "density_g_per_cm3": 16.19, "volume_Å3_per_atom": 18.04, "magnetic_order": "none", "formation_energy_with_spin_orbit_eV_per_atom": -0.471, "band_gap_with_spin_orbit_eV": 0.0, "states_at_fermi_level_with_spin_orbit_per_eV_per_atom": 0.3, "dimensions_of_bonding": 3, "is_polar": false, "nearest_neighbours_Å": {"Au–Au": 2.88, "Zr–Au": 2.93}, "neighbours": {"Zr": "12 Au (8 at 2.93 and 4 at 2.94 Å) [cuboctahedron]", "Au": "9 Au at 2.88 to 3.03 Å and 3 Zr (2 at 2.93 and 1 at 2.94 Å) [cuboctahedron]"}, "lowest_mixture_of_other_formulas": [{"formula": "ZrAu3", "space_group": "Pmmn", "share_of_atoms": 0.8, "formation_energy_eV_per_atom": -0.548, "structure_is_from": "the Materials Project"}, {"formula": "Au", "share_of_atoms": 0.2}], "energy_above_that_mixture_meV_per_atom": -12}, "structure": {"cell": {"a": 6.62, "c": 4.116}, "sites": [["Zr", "2a", 0, 0, 0], ["Au", "8h", 0.2036, 0.3953, 0]], "relaxed_in": "r²SCAN", "before_relaxation": {"source": "a guess, made by putting other elements into another crystal's structure, and relaxing or resizing it with learned potentials", "space_group": "I4/m", "cell": {"a": 6.659, "c": 4.077}, "sites": [["Zr", "2a", 0, 0, 0], ["Au", "8h", 0.2032, 0.3981, 0]]}}, "notes_on_the_results": {"notes": ["The crystal lies 14 meV per atom above another structure of this formula, one from the Materials Project in space group Pnma. That structure has a formation energy of −0.464 eV per atom and 18.1 Å³ per atom, and is listed with 20 atoms in its primitive cell. On its own mesh of k-points, that structure's gap is zero in r²SCAN.", "The relaxed crystal is itself among the listed phases, one built by analogy with a form of TiAu₄.", "No lower state came from starting with parallel spins.", "Its electrons could fill whole bands, but these overlap the next by at least 1.89 eV."]}, "run_times": {"relaxation_and_ground_state": ["The learned potential PET-MAD, first guess at the structure, which DFT may not use (5 atoms): 13 s on 4 vCPUs (AMD EPYC).", "Our DFT code, r²SCAN single point, 5 runs (5 atoms): from 9 s (360 k-points, light settings) to 22 s (1,215 k-points) on 4 vCPUs (Intel Xeon), summing to 74 s.", "Our DFT code, r²SCAN relaxation (5 atoms, 384 k-points, 5 steps): 22 s on 4 vCPUs (Intel Xeon).", "Our DFT code, r²SCAN single point with band energies (5 atoms, 500 k-points, bands at 366 k-points): 38 s on 4 vCPUs (Intel Xeon).", "Our DFT code, r²SCAN single point with density of states (5 atoms, 7×7×7 k-mesh, 14×14×14 k-mesh for the density of states): 22 s on 4 vCPUs (Intel Xeon).", "Our DFT code, r²SCAN+SOC single point with density of states (5 atoms, 7×7×7 k-mesh, 14×14×14 k-mesh for the density of states): 18 s on 16 vCPUs (AMD EPYC).", "Together these used 16 vCPU-minutes."]}}